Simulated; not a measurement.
{"material": "amorphous B₇₅N₁₅Si₁₀ at 2.356 g/cm³", "nominal_atomic_percent": {"B": 75.0, "N": 15.0, "Si": 10.0}, "how_its_cells_were_made": "Learned potentials (NEPs) cooled 6 melts of about 100 atoms (starting temperature 2700 to 3600 K) at 6 to 130 K/ps, at the stated density. Of several coolings of each, the amorphous one of lowest energy was annealed by the learned potential PET-MAD. The amorphous ones were 6 from NEP89. VASP, in r²SCAN+rVV10 without spin, then relaxed each glass's atoms at 0 K. Springs hindered gas molecules from forming while it was hot. The density is an input. So fast a quench leaves far more dangling bonds than a real film has, and the composition may really crystallise or unmix.", "cell": "Number 2 of 6. One cell's values scatter about the glass's.", "atoms_in_the_cell": {"B": 75, "N": 15, "Si": 10}, "structure": {"method": "A learned potential's quench, last relaxed in r²SCAN+rVV10 by our DFT code.", "cubic_cell_side_angstrom": 9.717, "positions_angstrom": {"B": [[1.78, 5.73, 7.16], [4.51, 8.92, 3.43], [8.85, 1.67, 9.24], [3.3, 0.58, 3.77], [8.04, 7.45, 2.95], [5.14, 1.5, 1.71], [0.57, 3.28, 5.9], [3.11, 4.82, 6.0], [8.19, 4.73, 3.86], [3.86, 0.31, 2.1], [5.72, 3.63, 7.11], [8.81, 4.39, 0.98], [1.07, 4.98, 5.78], [6.09, 9.43, 3.92], [6.21, 0.13, 9.34], [1.83, 0.66, 5.02], [7.02, 8.04, 4.2], [7.8, 5.16, 6.88], [9.71, 3.09, 0.2], [1.64, 4.94, 8.68], [8.33, 8.82, 8.05], [5.63, 9.53, 2.15], [3.72, 2.0, 2.78], [0.86, 6.55, 8.79], [7.93, 9.55, 9.6], [1.98, 1.67, 8.5], [7.08, 4.31, 0.64], [5.53, 1.89, 0.1], [9.65, 0.34, 0.03], [2.5, 9.32, 1.17], [2.04, 3.69, 4.98], [3.95, 3.58, 7.26], [3.08, 1.94, 7.15], [7.99, 7.9, 1.11], [3.1, 5.58, 1.17], [4.64, 0.22, 4.93], [4.13, 6.33, 8.67], [3.2, 5.07, 7.84], [2.75, 8.38, 2.66], [5.37, 0.99, 8.2], [8.9, 8.23, 4.3], [6.49, 8.78, 0.84], [0.21, 3.07, 1.98], [3.45, 2.88, 5.71], [6.59, 7.25, 8.48], [4.29, 1.98, 4.51], [1.27, 3.32, 8.84], [5.96, 1.38, 4.62], [0.99, 0.25, 1.19], [9.3, 6.11, 3.27], [0.41, 4.31, 7.44], [9.61, 1.65, 1.2], [9.33, 4.51, 2.58], [7.97, 6.81, 6.33], [8.28, 3.98, 9.12], [0.23, 0.94, 8.06], [0.01, 9.55, 3.61], [0.19, 5.73, 1.6], [9.67, 6.82, 0.37], [1.1, 8.66, 2.28], [1.55, 5.82, 0.48], [1.69, 9.22, 3.87], [6.54, 1.1, 2.91], [0.09, 6.09, 4.88], [1.81, 0.25, 9.4], [7.03, 6.17, 3.75], [5.44, 2.45, 3.21], [6.94, 2.14, 5.8], [6.48, 2.14, 7.42], [4.98, 2.66, 8.3], [1.85, 2.14, 5.77], [1.03, 2.34, 7.34], [7.13, 1.51, 8.93], [6.55, 3.1, 9.18], [9.47, 7.42, 1.96]], "N": [[9.22, 7.36, 5.55], [8.65, 4.46, 7.81], [9.42, 9.46, 7.34], [1.48, 7.24, 7.57], [3.13, 5.03, 2.54], [6.74, 6.91, 5.17], [6.41, 4.75, 6.63], [5.39, 6.77, 7.89], [4.12, 5.71, 5.27], [5.79, 5.76, 2.86], [3.79, 7.63, 3.25], [4.29, 5.96, 0.45], [1.76, 8.97, 5.4], [6.75, 7.29, 0.34], [7.65, 7.66, 7.59]], "Si": [[5.89, 5.89, 1.02], [8.62, 1.44, 3.08], [8.56, 3.01, 4.93], [5.49, 6.16, 6.22], [0.64, 8.32, 6.48], [4.12, 5.99, 3.55], [2.28, 3.53, 2.98], [4.01, 0.07, 6.91], [2.93, 8.16, 8.41], [6.6, 4.06, 2.74]]}}, "density": {"method": "It's an input.", "g_per_cm3": 2.36}, "pressure": {"method": "The static pressure at that density, in r²SCAN+rVV10 by our DFT code.", "known_error": "It was within 1.5 GPa of VASP's in 19 films. It depends on the quench, and isn't a prediction of a deposited film's stress.", "gpa": -3.9}, "thermal_conductivity": {"method": "Calculated by the harmonic theory of Allen and Feldman, in r²SCAN+rVV10 without spin, by our plane-wave PAW DFT code. That relaxed the cell's atoms again at its volume, to 0.003 eV/Å, and found its force constants by perturbation theory, at 500 eV and the k-point (¼, ¼, ¼). They were interpolated to 4×4×4 wavevectors. The long-ranged forces of the Born charges are left out in this cell, where the filled and empty levels at that k-point, which may be a defect's, lie within 0.5 eV, and the levels there are smeared by 0.05 eV. A mode's diffusivity sums its couplings to the others by the heat flux, and we gave that sum's delta function a Gaussian's standard deviation of 2 meV, which is four spacings of the lower half of the modes. The modes have Bose–Einstein statistics, and the structure is frozen at every temperature. Anharmonicity, the long free paths of sound waves, any electrons' heat and a film's interfaces are left out.", "known_error": "It failed its check, and can read far too low. For 17 films of silicon nitride, silicon and carbon at room temperature, it gave a median 0.7 of the measured value, and 0.4 to 1.0 for eight in ten. It told them apart no better than one constant does. Hydrogenated silicon came out at a third of the measured value, and a bulk diamond-like carbon at under a tenth. Three carbon films read 0.8 to 1.5 at room temperature, and 0.4 to 0.9 at 100 K.", "cautions": ["Some of these results are doubtful; see the notes after them."], "at_300_k_w_per_m_k": 1.35, "along_x_y_and_z_at_300_k_w_per_m_k": [1.35, 1.19, 1.51], "by_temperature_w_per_m_k": {"100 K": 0.463, "150 K": 0.77, "200 K": 1.02, "250 K": 1.21, "300 K": 1.35, "400 K": 1.54, "500 K": 1.65, "600 K": 1.71}, "notes_on_the_results": {"cautions": ["In this cell, halving or doubling the Gaussian changes the value at 100 K by 20%."]}}, "run_times": ["r²SCAN+rVV10 relaxation, perturbation theory and Allen–Feldman sums in our DFT code (100 atoms): 346 s on 16 vCPUs (AMD EPYC)."]}